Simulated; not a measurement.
{"formula": "K4Eu2UGe4O16", "space_group": "P-1", "property": "relaxed structure and formation energy", "method": {"name": "r²SCAN", "program": "dft", "known_error": "On compounds of Pa to Cm in our tests, with or without rVV10, it missed over 50 measured formation enthalpies by 0.07 to 0.08 eV per atom and 147 volumes by 2.2% on average."}, "notes": ["A learned potential took the relaxation's first steps, and DFT finished it. No distortion of lower symmetry was looked for, except any that an order of spins or orbitals brings, so the crystal may be unstable against one.", "The values with spin–orbit coupling rest on a further run, with no atom moved and the spins started along c. All the others leave it out. With Pa to Cm we haven't tested the coupling's effect on the formation energy against measurement, and it can differ much between functionals and between programs.", "The hull is built from a list of measured and predicted phases of these elements, in the same method. Most of those were relaxed by a learned potential and then loosely by DFT, which in a few left the potential's cell as it was.", "In our tests the cohesive energies of Th to Cm missed by up to 1 eV per atom.", "A label such as K1 counts that element's sites, in the structure's order.", "Our list of phases has no other structure of this formula, so none was compared.", "r²SCAN puts Eu's filled 4f levels too high, which narrows the gap of a compound of divalent Eu or closes it, and its volume can be 5% too small. It also binds trivalent Eu too weakly, by about 0.6 eV for each Eu atom beyond its usual error, in our test against measurement.", "Uranium has no stable isotope, so this crystal is radioactive.", "Beside the open 4f shell of trivalent Ce, Eu or Yb, the gap in r²SCAN usually opens at the 4f levels, and was 4 to 8 times too narrow in our tests on five oxides.", "r²SCAN can choose the wrong magnetic order, or give one to a crystal that really has none."], "caution": "Some of these results are doubtful; see the notes after them.", "structure": {"cell": {"a": 6.982, "b": 6.979, "c": 9.936, "alpha": 94.41, "beta": 98.78, "gamma": 110.88}, "sites": [["K", "2i", 0.3325, 0.6917, 0.0348], ["K", "2i", 0.4609, 0.7425, 0.3984], ["Eu", "2i", 0.0216, 0.7724, 0.5997], ["U", "1a", 0, 0, 0], ["Ge", "2i", 0.1245, 0.33, 0.7353], ["Ge", "2i", 0.4645, 0.2605, 0.2639], ["O", "2i", 0.0237, 0.5657, 0.3699], ["O", "2i", 0.0425, 0.2773, 0.8908], ["O", "2i", 0.0697, 0.8604, 0.8585], ["O", "2i", 0.1187, 0.1267, 0.6201], ["O", "2i", 0.3106, 0.3148, 0.3697], ["O", "2i", 0.3314, 0.1096, 0.1032], ["O", "2i", 0.3731, 0.8465, 0.649], ["O", "2i", 0.3928, 0.498, 0.7931]], "relaxed_in": "r²SCAN", "before_relaxation": {"source": "a measured one from the Crystallography Open Database", "space_group": "P-1", "cell": {"a": 6.949, "b": 6.95, "c": 9.91, "alpha": 94.69, "beta": 98.66, "gamma": 110.51}, "sites": [["K", "2i", 0.3376, 0.6915, 0.0402], ["K", "2i", 0.46, 0.7432, 0.3979], ["Eu", "2i", 0.02, 0.7719, 0.5963], ["U", "1a", 0, 0, 0], ["Ge", "2i", 0.124, 0.3308, 0.7361], ["Ge", "2i", 0.4651, 0.2592, 0.2631], ["O", "2i", 0.025, 0.5673, 0.3711], ["O", "2i", 0.0417, 0.277, 0.8905], ["O", "2i", 0.0695, 0.8606, 0.8592], ["O", "2i", 0.119, 0.1278, 0.6202], ["O", "2i", 0.3094, 0.3138, 0.368], ["O", "2i", 0.3317, 0.1104, 0.1027], ["O", "2i", 0.372, 0.8479, 0.6499], ["O", "2i", 0.3907, 0.4994, 0.7924]]}}, "values": {"formation_energy_eV_per_atom": -2.42, "energy_above_hull_meV_per_atom": 0, "cohesive_energy_eV_per_atom": 5.17, "band_gap_eV": 0.69, "gap_is_direct": true, "least_direct_gap_eV": 0.69, "density_g_per_cm3": 4.67, "volume_Å3_per_atom": 16.39, "magnetic_order": "ferromagnetic", "kind_of_order_is_decided_in_this_method": false, "net_moment_μB_per_formula_unit": 12.0, "formation_energy_with_spin_orbit_eV_per_atom": -2.433, "band_gap_with_spin_orbit_eV": 0.65, "dimensions_of_bonding": 3, "is_polar": false, "nearest_neighbours_Å": {"Ge–O": 1.73, "U–O": 1.87, "Eu–O": 2.25, "K–O": 2.74}, "neighbours": {"K1": "7 O at 2.83 to 3.08 Å", "K2": "7 O at 2.74 to 2.97 Å", "Eu": "7 O at 2.25 to 2.61 Å", "U": "6 O (2 at 1.87, 2 at 2.21 and 2 at 2.24 Å, the nearest two 180° apart) [UO₆ octahedron, uneven bonds, angles 86 to 94°]", "Ge1 and Ge2": "4 O at 1.73 to 1.81 Å [GeO₄ tetrahedron, angles 100 to 119°]", "O1": "1 Ge at 1.74 Å, 2 Eu at 2.32 and 2.61 Å and 1 K at 2.81 Å", "O2 and O6": "1 Ge at 1.75 to 1.76 Å, 1 U at 2.21 to 2.24 Å and 2 K at 2.87 to 2.97 Å", "O3": "1 U at 1.87 Å, 1 Eu at 2.54 Å and 1 K at 2.95 Å", "O4": "1 Ge at 1.74 Å, 2 Eu at 2.30 and 2.51 Å and 1 K at 2.79 Å", "O5 and O7": "1 Ge at 1.73 Å, 1 Eu at 2.25 to 2.28 Å and 2 K at 2.74 to 2.79 Å", "O8": "2 Ge at 1.79 and 1.81 Å (129° apart) and 3 K (1 at 2.83, 1 at 2.97 and 1 at 3.08 Å)"}, "shortest_distances_of_other_pairs_Å": {"Ge–Ge": 3.25, "Eu–Ge": 3.27, "K–Ge": 3.32, "K–K": 3.55, "U–Ge": 3.63, "K–U": 3.68, "Eu–Eu": 3.95, "K–Eu": 3.96}, "lowest_mixture_of_other_formulas": [{"formula": "KEuGe2O6", "space_group": "C2/c", "share_of_atoms": 0.741, "formation_energy_eV_per_atom": -2.266, "structure_is_from": "the Materials Project"}, {"formula": "K2UO4", "space_group": "I4/mmm", "share_of_atoms": 0.259, "formation_energy_eV_per_atom": -2.853, "structure_is_from": "the Materials Project"}], "energy_above_that_mixture_meV_per_atom": -2}, "measured": ["Measured at an unlisted temperature: a = 6.949 Å, b = 6.950 Å, c = 9.910 Å, α = 94.69°, β = 98.66° and γ = 110.51° (Liu et al., Inorganic Chemistry, 2013; COD 4334355). The relaxed volume is 0.9% larger. In the measured cell, the relaxed fractional coordinates put every atom within 0.06 Å of its measured place.", "Measured: volume 16.24 Å³/atom (296 K, diffraction)."], "notes_on_the_results": {"notes": ["The lowest orders that were compared lie within 1 meV per magnetic atom of each other, so in this method the crystal would order only below about 10 K, if at all, unless other pairs of spins couple more strongly.", "Through its 7 O, Eu shares edges with 2 Eu and 1 Ge, and corners with 1 U and 4 Ge. Through its 6 O, U shares corners with 2 Eu and 4 Ge. Through its 4 O, Ge1 shares an edge with 1 Eu, and corners with 2 Eu, 1 U and 1 Ge (Ge–O–Ge 129°). Through its 4 O, Ge2 shares corners with 2 Eu, 1 U and 1 Ge (Ge–O–Ge 129°). That count leaves out K.", "The formation energy is relative to bcc K, distorted bcc Eu (antiferromagnetic in r²SCAN), α-U, diamond Ge and O₂ molecules.", "The relaxed crystal is itself among the listed phases, one from the Materials Project, and the Materials Project or the COD lists a sample in its space group.", "Its Eu has a moment of about 6 μB, which marks it as trivalent, or nearly so. The real trivalent ion has no moment in its ground state, since its orbital moment, which is left out here, cancels its spin. r²SCAN also puts its one empty majority-spin 4f level at or just above the Fermi level, which closes any real gap or makes it far too narrow.", "The magnetic order is undecided, since the lowest states are too close to rank with confidence.", "The band gap is direct, at Γ. Both edges of the gap belong to the majority spin. The conduction bands are as low at a point near k = (0.14, 0.17, 0.42), to within 0.01 eV. Here k is in the reciprocal axes of the conventional cell.", "Spin–orbit coupling changes the gap by at most a third, and on average narrows the direct gaps by under a third of the least one, so the bands are taken not to be inverted by it."]}, "run_times": {"relaxation_and_ground_state": ["The learned potential PET-OMat, first guess at the structure, which DFT may not use (27 atoms): 15 s on 4 vCPUs (AMD EPYC).", "r²SCAN single point, 25 runs (spin-polarised): from 1.8 min (27 atoms, 60 k-points, light settings) to 11 min (54 atoms, 32 k-points, light settings) on 16 vCPUs (AMD EPYC), summing to 2.0 h.", "r²SCAN single point (27 atoms, 100 k-points, spin-polarised): 5.1 min on 32 vCPUs (AMD EPYC).", "r²SCAN relaxation (27 atoms, 48 k-points, spin-polarised, 9 steps): 8.1 min on 16 vCPUs (AMD EPYC).", "r²SCAN single point with band energies, 3 runs (27 atoms, spin-polarised): from 4.4 min (40 k-points, bands at 20 k-points) to 8.2 min (112 k-points, bands at 179 k-points) on 16 vCPUs (AMD EPYC), summing to 20 min.", "r²SCAN+SOC single point with band energies, 2 runs (27 atoms, 40 k-points): 30 min (bands at 20 k-points) and 67 min (with a search for the band edges over many further k-points) on 16 vCPUs (AMD EPYC).", "Together these used 68 vCPU-hours."]}}